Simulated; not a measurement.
{"series": "Core levels of the products of the adsorption of Si(nPr)Cl3 on the metals, nitrides and oxides that meet in selective deposition", "what_changes": "the surface", "about": "These values are gathered from the members' own records, and the series may have further members that aren't given here. A pair of members is compared in the methods that have both. The methods disagree on it if two put it in opposite orders, each by more than any stated margin, and it's otherwise too close to tell if one is within that margin. Signs are counted likewise. A percentage is null where the mean size is within the margin. Agreement between methods doesn't show that they're right.", "quantities": [{"quantity": "Si 2p3/2 binding energy from the Fermi level, in eV", "methods_and_checks": ["Plane-wave PAW DFT in VASP 6.6.1, as the difference of total energies with and without a core hole, corrected on a surface for the hole's periodic images. Each functional takes the same structure, which r²SCAN+rVV10 in our DFT code relaxed, mostly from a learned potential's proposal. Each element's binding energies are tied to one measured line, so the functionals' agreement on their size shows little, and it's their changes between members that test them. The runs have a frozen core, and on our test molecules r²SCAN's 2p shifts of Al, Si, P and S were on average 6 to 7% larger than all-electron PySCF's, by up to 0.6 eV, and some metals' were off by as large a share or more. A small shift whose initial- and final-state parts nearly cancel can be off by a larger one. A member with unlike atoms of an element gives the sort that its note names. Unless the quantity names an element, that atom can be of another element from one member to the next, as the one that binds comes first. Outside metals each face has its own zero, its vacuum level, so a change of binding energy between faces includes that of their potentials, and spectra wouldn't show it as it stands. Members can differ in their site and coverage, and their own records have the known errors."], "members": [{"member": "bare Cu(111)", "note": "2p3/2 of Si in C3H7Cl2Si, bonded to C and 2 Cl, and to 2 Cu of the surface; its sort is unchecked against measurements", "r²SCAN": 100.88, "RPBE": 100.87, "PBEsol": 100.9}, {"member": "bare Co(0001)", "note": "2p3/2 of Si in C3H7ClSi, bonded to C and Cl, and to 2 Co of the surface; its sort is unchecked against measurements", "r²SCAN": 99.73, "RPBE": 99.86, "PBEsol": 99.96}, {"member": "bare Ru(0001)", "note": "2p3/2 of Si in C3H7Cl2Si, bonded to C and 2 Cl, and to Ru of the surface; its sort is unchecked against measurements", "r²SCAN": 100.78, "RPBE": 100.76, "PBEsol": 100.79}, {"member": "Ru(0001), with a quarter layer of O in hcp hollows (2×2)", "note": "2p3/2 of Si in C3H7ClSi, bonded to C and Cl, and to O and Ru of the surface; its sort is unchecked against measurements", "r²SCAN": 100.22, "RPBE": 100.25, "PBEsol": 100.29}, {"member": "bare Mo(110)", "note": "2p3/2 of Si in C3H7Si, bonded to C, and to 4 Mo of the surface; its sort is unchecked against measurements", "r²SCAN": 98.52, "RPBE": 98.64, "PBEsol": 98.78}, {"member": "Mo(110), with half a layer of O in threefold hollows (2×1)", "note": "2p3/2 of Si in C3H7Cl2Si, bonded to C and 2 Cl, and to O of the surface; its sort is unchecked against measurements", "r²SCAN": 102.6, "RPBE": 102.47, "PBEsol": 102.41}, {"member": "bare W(110)", "note": "2p3/2 of Si in C3H7Si, bonded to C, and to 4 W of the surface; its sort is unchecked against measurements", "r²SCAN": 98.65, "RPBE": 98.76, "PBEsol": 98.9}, {"member": "bare TiN(100)", "note": "2p3/2 of Si in C3H7Cl2Si, bonded to C and 2 Cl, and to Ti of the surface; its sort is unchecked against measurements", "r²SCAN": 101.14, "RPBE": 101.06, "PBEsol": 101.09}], "agreement": {"margin": 0.1, "all methods": {"on_each_member's_sign": {"agree": 8, "disagree": 0}, "on_each_pair's_order": {"agree": 27, "disagree": 0, "too_close_to_tell": 1}}, "RPBE against r²SCAN": {"on_each_member's_sign": {"agree": 8, "disagree": 0}, "on_each_pair's_order": {"agree": 27, "disagree": 0, "too_close_to_tell": 1}, "mean_difference": 0.0188, "mean_absolute_difference_as_percent_of_the_mean_size": 0.1, "mean_absolute_difference_in_changes_between_members_as_percent_of_their_mean_size": 7.2}, "PBEsol against r²SCAN": {"on_each_member's_sign": {"agree": 8, "disagree": 0}, "on_each_pair's_order": {"agree": 27, "disagree": 0, "too_close_to_tell": 1}, "mean_difference": 0.075, "mean_absolute_difference_as_percent_of_the_mean_size": 0.1, "mean_absolute_difference_in_changes_between_members_as_percent_of_their_mean_size": 11.9}}}, {"quantity": "shift from free Si(nPr)Cl3's Si bonded to C and 3 Cl, in eV", "methods_and_checks": ["Plane-wave PAW DFT in VASP 6.6.1, as the difference of total energies with and without a core hole, corrected on a surface for the hole's periodic images. Each functional takes the same structure, which r²SCAN+rVV10 in our DFT code relaxed, mostly from a learned potential's proposal. Each element's binding energies are tied to one measured line, so the functionals' agreement on their size shows little, and it's their changes between members that test them. The runs have a frozen core, and on our test molecules r²SCAN's 2p shifts of Al, Si, P and S were on average 6 to 7% larger than all-electron PySCF's, by up to 0.6 eV, and some metals' were off by as large a share or more. A small shift whose initial- and final-state parts nearly cancel can be off by a larger one. A member with unlike atoms of an element gives the sort that its note names. Unless the quantity names an element, that atom can be of another element from one member to the next, as the one that binds comes first. Outside metals each face has its own zero, its vacuum level, so a change of binding energy between faces includes that of their potentials, and spectra wouldn't show it as it stands. Members can differ in their site and coverage, and their own records have the known errors."], "members": [{"member": "bare Cu(111)", "note": "2p3/2 of Si in C3H7Cl2Si, bonded to C and 2 Cl, and to 2 Cu of the surface; counted from free Si(nPr)Cl3's Si bonded to C and 3 Cl; its sort is unchecked against measurements", "r²SCAN": -3.16, "RPBE": -3.19, "PBEsol": -2.94}, {"member": "bare Co(0001)", "note": "2p3/2 of Si in C3H7ClSi, bonded to C and Cl, and to 2 Co of the surface; counted from free Si(nPr)Cl3's Si bonded to C and 3 Cl; its sort is unchecked against measurements", "r²SCAN": -4.15, "RPBE": -4.04, "PBEsol": -3.7}, {"member": "bare Ru(0001)", "note": "2p3/2 of Si in C3H7Cl2Si, bonded to C and 2 Cl, and to Ru of the surface; counted from free Si(nPr)Cl3's Si bonded to C and 3 Cl; its sort is unchecked against measurements", "r²SCAN": -3.08, "RPBE": -3.05, "PBEsol": -2.79}, {"member": "Ru(0001), with a quarter layer of O in hcp hollows (2×2)", "note": "2p3/2 of Si in C3H7ClSi, bonded to C and Cl, and to O and Ru of the surface; counted from free Si(nPr)Cl3's Si bonded to C and 3 Cl; its sort is unchecked against measurements", "r²SCAN": -3.47, "RPBE": -3.41, "PBEsol": -3.17}, {"member": "bare Mo(110)", "note": "2p3/2 of Si in C3H7Si, bonded to C, and to 4 Mo of the surface; counted from free Si(nPr)Cl3's Si bonded to C and 3 Cl; its sort is unchecked against measurements", "r²SCAN": -5.75, "RPBE": -5.59, "PBEsol": -5.23}, {"member": "Mo(110), with half a layer of O in threefold hollows (2×1)", "note": "2p3/2 of Si in C3H7Cl2Si, bonded to C and 2 Cl, and to O of the surface; counted from free Si(nPr)Cl3's Si bonded to C and 3 Cl; its sort is unchecked against measurements", "r²SCAN": -1.2, "RPBE": -1.3, "PBEsol": -1.19}, {"member": "bare W(110)", "note": "2p3/2 of Si in C3H7Si, bonded to C, and to 4 W of the surface; counted from free Si(nPr)Cl3's Si bonded to C and 3 Cl; its sort is unchecked against measurements", "r²SCAN": -5.33, "RPBE": -5.23, "PBEsol": -4.94}, {"member": "bare TiN(100)", "note": "2p3/2 of Si in C3H7Cl2Si, bonded to C and 2 Cl, and to Ti of the surface; counted from free Si(nPr)Cl3's Si bonded to C and 3 Cl; its sort is unchecked against measurements", "r²SCAN": -5.05, "RPBE": -4.99, "PBEsol": -4.76}, {"member": "hydroxylated monoclinic HfO₂(-111), with 2.3 terminal OH and 2.3 bridging OH per nm²", "note": "2p3/2 of Si in C3H7Cl2Si, bonded to C and 2 Cl, and to O of the surface; counted from free Si(nPr)Cl3's Si bonded to C and 3 Cl; its sort is unchecked against measurements", "r²SCAN": -1.56, "HSE06": -1.55, "PBEsol": -1.57}], "agreement": {"margin": 0.1, "all methods": {"on_each_member's_sign": {"agree": 9, "disagree": 0}, "on_each_pair's_order": {"agree": 35, "disagree": 0, "too_close_to_tell": 1}}, "PBEsol against r²SCAN": {"on_each_member's_sign": {"agree": 9, "disagree": 0}, "on_each_pair's_order": {"agree": 35, "disagree": 0, "too_close_to_tell": 1}, "mean_difference": 0.273, "mean_absolute_difference_as_percent_of_the_mean_size": 7.6, "mean_absolute_difference_in_changes_between_members_as_percent_of_their_mean_size": 11.0}, "RPBE against r²SCAN": {"on_each_member's_sign": {"agree": 8, "disagree": 0}, "on_each_pair's_order": {"agree": 27, "disagree": 0, "too_close_to_tell": 1}, "mean_difference": 0.0488, "mean_absolute_difference_as_percent_of_the_mean_size": 2.1, "mean_absolute_difference_in_changes_between_members_as_percent_of_their_mean_size": 5.5}}}, {"quantity": "Cl 2p3/2 binding energy from the Fermi level, in eV", "methods_and_checks": ["Plane-wave PAW DFT in VASP 6.6.1, as the difference of total energies with and without a core hole, corrected on a surface for the hole's periodic images. Each functional takes the same structure, which r²SCAN+rVV10 in our DFT code relaxed, mostly from a learned potential's proposal. Each element's binding energies are tied to one measured line, so the functionals' agreement on their size shows little, and it's their changes between members that test them. The runs have a frozen core, and on our test molecules r²SCAN's 2p shifts of Al, Si, P and S were on average 6 to 7% larger than all-electron PySCF's, by up to 0.6 eV, and some metals' were off by as large a share or more. A small shift whose initial- and final-state parts nearly cancel can be off by a larger one. A member with unlike atoms of an element gives the sort that its note names. Unless the quantity names an element, that atom can be of another element from one member to the next, as the one that binds comes first. Outside metals each face has its own zero, its vacuum level, so a change of binding energy between faces includes that of their potentials, and spectra wouldn't show it as it stands. Members can differ in their site and coverage, and their own records have the known errors."], "members": [{"member": "bare Cu(111)", "note": "2p3/2 of Cl, bonded to 3 Cu of the surface; its sort is unchecked against measurements", "r²SCAN": 198.31, "RPBE": 198.36, "PBEsol": 198.38}, {"member": "bare Co(0001)", "note": "2p3/2 of Cl, bonded to 3 Co of the surface; its sort is unchecked against measurements", "r²SCAN": 198.71, "RPBE": 198.75, "PBEsol": 198.78}, {"member": "bare Ru(0001)", "note": "2p3/2 of Cl, bonded to 3 Ru of the surface; its sort is unchecked against measurements", "r²SCAN": 198.89, "RPBE": 198.96, "PBEsol": 199.01}, {"member": "Ru(0001), with a quarter layer of O in hcp hollows (2×2)", "note": "2p3/2 of Cl, bonded to 3 Ru of the surface; its sort is unchecked against measurements", "r²SCAN": 198.46, "RPBE": 198.55, "PBEsol": 198.62}, {"member": "bare Mo(110)", "note": "2p3/2 of Cl, bonded to 3 Mo of the surface; its sort is unchecked against measurements", "r²SCAN": 199.26, "RPBE": 199.3, "PBEsol": 199.34}, {"member": "Mo(110), with half a layer of O in threefold hollows (2×1)", "note": "2p3/2 of Cl, bonded to 3 Mo of the surface; its sort is unchecked against measurements", "r²SCAN": 199.11, "RPBE": 199.14, "PBEsol": 199.2}, {"member": "bare W(110)", "note": "2p3/2 of Cl, bonded to 3 W of the surface; its sort is unchecked against measurements", "r²SCAN": 199.62, "RPBE": 199.66, "PBEsol": 199.7}, {"member": "bare TiN(100)", "note": "2p3/2 of Cl, bonded to Ti of the surface; its sort is unchecked against measurements", "r²SCAN": 198.11, "RPBE": 198.06, "PBEsol": 198.05}], "agreement": {"margin": 0.1, "all methods": {"on_each_member's_sign": {"agree": 8, "disagree": 0}, "on_each_pair's_order": {"agree": 28, "disagree": 0}}, "RPBE against r²SCAN": {"on_each_member's_sign": {"agree": 8, "disagree": 0}, "on_each_pair's_order": {"agree": 28, "disagree": 0}, "mean_difference": 0.0388, "mean_absolute_difference_as_percent_of_the_mean_size": 0.0, "mean_absolute_difference_in_changes_between_members_as_percent_of_their_mean_size": 6.9}, "PBEsol against r²SCAN": {"on_each_member's_sign": {"agree": 8, "disagree": 0}, "on_each_pair's_order": {"agree": 28, "disagree": 0}, "mean_difference": 0.0762, "mean_absolute_difference_as_percent_of_the_mean_size": 0.0, "mean_absolute_difference_in_changes_between_members_as_percent_of_their_mean_size": 10.6}}}, {"quantity": "shift from free Si(nPr)Cl3's Cl bonded to Si, in eV", "methods_and_checks": ["Plane-wave PAW DFT in VASP 6.6.1, as the difference of total energies with and without a core hole, corrected on a surface for the hole's periodic images. Each functional takes the same structure, which r²SCAN+rVV10 in our DFT code relaxed, mostly from a learned potential's proposal. Each element's binding energies are tied to one measured line, so the functionals' agreement on their size shows little, and it's their changes between members that test them. The runs have a frozen core, and on our test molecules r²SCAN's 2p shifts of Al, Si, P and S were on average 6 to 7% larger than all-electron PySCF's, by up to 0.6 eV, and some metals' were off by as large a share or more. A small shift whose initial- and final-state parts nearly cancel can be off by a larger one. A member with unlike atoms of an element gives the sort that its note names. Unless the quantity names an element, that atom can be of another element from one member to the next, as the one that binds comes first. Outside metals each face has its own zero, its vacuum level, so a change of binding energy between faces includes that of their potentials, and spectra wouldn't show it as it stands. Members can differ in their site and coverage, and their own records have the known errors."], "members": [{"member": "bare Cu(111)", "note": "2p3/2 of Cl, bonded to 3 Cu of the surface; counted from free Si(nPr)Cl3's Cl bonded to Si; its sort is unchecked against measurements", "r²SCAN": -2.99, "RPBE": -3.07, "PBEsol": -2.82}, {"member": "bare Co(0001)", "note": "2p3/2 of Cl, bonded to 3 Co of the surface; counted from free Si(nPr)Cl3's Cl bonded to Si; its sort is unchecked against measurements", "r²SCAN": -2.43, "RPBE": -2.51, "PBEsol": -2.25}, {"member": "bare Ru(0001)", "note": "2p3/2 of Cl, bonded to 3 Ru of the surface; counted from free Si(nPr)Cl3's Cl bonded to Si; its sort is unchecked against measurements", "r²SCAN": -2.21, "RPBE": -2.22, "PBEsol": -1.94}, {"member": "Ru(0001), with a quarter layer of O in hcp hollows (2×2)", "note": "2p3/2 of Cl, bonded to 3 Ru of the surface; counted from free Si(nPr)Cl3's Cl bonded to Si; its sort is unchecked against measurements", "r²SCAN": -2.47, "RPBE": -2.48, "PBEsol": -2.2}, {"member": "bare Mo(110)", "note": "2p3/2 of Cl, bonded to 3 Mo of the surface; counted from free Si(nPr)Cl3's Cl bonded to Si; its sort is unchecked against measurements", "r²SCAN": -2.26, "RPBE": -2.3, "PBEsol": -2.05}, {"member": "Mo(110), with half a layer of O in threefold hollows (2×1)", "note": "2p3/2 of Cl, bonded to 3 Mo of the surface; counted from free Si(nPr)Cl3's Cl bonded to Si; its sort is unchecked against measurements", "r²SCAN": -1.95, "RPBE": -2.0, "PBEsol": -1.77}, {"member": "bare W(110)", "note": "2p3/2 of Cl, bonded to 3 W of the surface; counted from free Si(nPr)Cl3's Cl bonded to Si; its sort is unchecked against measurements", "r²SCAN": -1.62, "RPBE": -1.69, "PBEsol": -1.51}, {"member": "bare TiN(100)", "note": "2p3/2 of Cl, bonded to Ti of the surface; counted from free Si(nPr)Cl3's Cl bonded to Si; its sort is unchecked against measurements", "r²SCAN": -5.34, "RPBE": -5.35, "PBEsol": -5.17}, {"member": "hydroxylated monoclinic HfO₂(-111), with 2.3 terminal OH and 2.3 bridging OH per nm²", "note": "2p3/2 of Cl, bonded to Hf of the surface; counted from free Si(nPr)Cl3's Cl bonded to Si; its sort is unchecked against measurements", "r²SCAN": -3.32, "HSE06": -3.33, "PBEsol": -3.22}], "agreement": {"margin": 0.1, "all methods": {"on_each_member's_sign": {"agree": 9, "disagree": 0}, "on_each_pair's_order": {"agree": 34, "disagree": 0, "too_close_to_tell": 2}}, "PBEsol against r²SCAN": {"on_each_member's_sign": {"agree": 9, "disagree": 0}, "on_each_pair's_order": {"agree": 34, "disagree": 0, "too_close_to_tell": 2}, "mean_difference": 0.184, "mean_absolute_difference_as_percent_of_the_mean_size": 6.8, "mean_absolute_difference_in_changes_between_members_as_percent_of_their_mean_size": 6.0}, "RPBE against r²SCAN": {"on_each_member's_sign": {"agree": 8, "disagree": 0}, "on_each_pair's_order": {"agree": 26, "disagree": 0, "too_close_to_tell": 2}, "mean_difference": -0.0437, "mean_absolute_difference_as_percent_of_the_mean_size": 1.6, "mean_absolute_difference_in_changes_between_members_as_percent_of_their_mean_size": 3.2}}}, {"quantity": "C 1s binding energy from the Fermi level, in eV", "methods_and_checks": ["Plane-wave PAW DFT in VASP 6.6.1, as the difference of total energies with and without a core hole, corrected on a surface for the hole's periodic images. Each functional takes the same structure, which r²SCAN+rVV10 in our DFT code relaxed, mostly from a learned potential's proposal. Each element's binding energies are tied to one measured line, so the functionals' agreement on their size shows little, and it's their changes between members that test them. The runs have a frozen core, and on our test molecules r²SCAN's 2p shifts of Al, Si, P and S were on average 6 to 7% larger than all-electron PySCF's, by up to 0.6 eV, and some metals' were off by as large a share or more. A small shift whose initial- and final-state parts nearly cancel can be off by a larger one. A member with unlike atoms of an element gives the sort that its note names. Unless the quantity names an element, that atom can be of another element from one member to the next, as the one that binds comes first. Outside metals each face has its own zero, its vacuum level, so a change of binding energy between faces includes that of their potentials, and spectra wouldn't show it as it stands. Members can differ in their site and coverage, and their own records have the known errors."], "members": [{"member": "bare Cu(111)", "note": "1s of C in C3H7Cl2Si, bonded to 2 H, C and Si; its sort is unchecked against measurements", "r²SCAN": 283.85, "RPBE": 283.92, "PBEsol": 283.91}, {"member": "bare Co(0001)", "note": "1s of C in C3H7ClSi, bonded to 2 H, C and Si; its sort is unchecked against measurements", "r²SCAN": 283.87, "RPBE": 283.92, "PBEsol": 283.95}, {"member": "bare Ru(0001)", "note": "1s of C in C3H7Cl2Si, bonded to 2 H, C and Si; its sort is unchecked against measurements", "r²SCAN": 283.97, "RPBE": 284.03, "PBEsol": 284.03}, {"member": "Ru(0001), with a quarter layer of O in hcp hollows (2×2)", "note": "1s of C in C3H7ClSi, bonded to 2 H, C and Si; its sort is unchecked against measurements", "r²SCAN": 283.63, "RPBE": 283.75, "PBEsol": 283.79}, {"member": "bare Mo(110)", "note": "1s of C in C3H7Si, bonded to 2 H, C and Si; its sort is unchecked against measurements", "r²SCAN": 283.82, "RPBE": 283.9, "PBEsol": 283.94}, {"member": "Mo(110), with half a layer of O in threefold hollows (2×1)", "note": "1s of C in C3H7Cl2Si, bonded to 2 H, C and Si; its sort is unchecked against measurements", "r²SCAN": 284.48, "RPBE": 284.56, "PBEsol": 284.53}, {"member": "bare W(110)", "note": "1s of C in C3H7Si, bonded to 2 H, C and Si; its sort is unchecked against measurements", "r²SCAN": 283.98, "RPBE": 284.06, "PBEsol": 284.09}, {"member": "bare TiN(100)", "note": "1s of C in C3H7Cl2Si, bonded to 2 H, C and Si; its own record has a doubt; its sort is unchecked against measurements. With a hole in every cell the work function is under 2 eV, so the species probably draws too many electrons.", "r²SCAN": 284.57, "RPBE": 284.54, "PBEsol": 284.53}], "agreement": {"margin": 0.1, "all methods": {"on_each_member's_sign": {"agree": 8, "disagree": 0}, "on_each_pair's_order": {"agree": 21, "disagree": 0, "too_close_to_tell": 7}}, "RPBE against r²SCAN": {"on_each_member's_sign": {"agree": 8, "disagree": 0}, "on_each_pair's_order": {"agree": 22, "disagree": 0, "too_close_to_tell": 6}, "mean_difference": 0.0637, "mean_absolute_difference_as_percent_of_the_mean_size": 0.0, "mean_absolute_difference_in_changes_between_members_as_percent_of_their_mean_size": 12.2}, "PBEsol against r²SCAN": {"on_each_member's_sign": {"agree": 8, "disagree": 0}, "on_each_pair's_order": {"agree": 21, "disagree": 0, "too_close_to_tell": 7}, "mean_difference": 0.075, "mean_absolute_difference_as_percent_of_the_mean_size": 0.0, "mean_absolute_difference_in_changes_between_members_as_percent_of_their_mean_size": 18.5}}}, {"quantity": "shift from free Si(nPr)Cl3's C bonded to 2 H, C and Si, in eV", "methods_and_checks": ["Plane-wave PAW DFT in VASP 6.6.1, as the difference of total energies with and without a core hole, corrected on a surface for the hole's periodic images. Each functional takes the same structure, which r²SCAN+rVV10 in our DFT code relaxed, mostly from a learned potential's proposal. Each element's binding energies are tied to one measured line, so the functionals' agreement on their size shows little, and it's their changes between members that test them. The runs have a frozen core, and on our test molecules r²SCAN's 2p shifts of Al, Si, P and S were on average 6 to 7% larger than all-electron PySCF's, by up to 0.6 eV, and some metals' were off by as large a share or more. A small shift whose initial- and final-state parts nearly cancel can be off by a larger one. A member with unlike atoms of an element gives the sort that its note names. Unless the quantity names an element, that atom can be of another element from one member to the next, as the one that binds comes first. Outside metals each face has its own zero, its vacuum level, so a change of binding energy between faces includes that of their potentials, and spectra wouldn't show it as it stands. Members can differ in their site and coverage, and their own records have the known errors."], "members": [{"member": "bare Cu(111)", "note": "1s of C in C3H7Cl2Si, bonded to 2 H, C and Si; counted from free Si(nPr)Cl3's C bonded to 2 H, C and Si; its sort is unchecked against measurements", "r²SCAN": -1.9, "RPBE": -2.03, "PBEsol": -1.86}, {"member": "bare Co(0001)", "note": "1s of C in C3H7ClSi, bonded to 2 H, C and Si; counted from free Si(nPr)Cl3's C bonded to 2 H, C and Si; its sort is unchecked against measurements", "r²SCAN": -1.73, "RPBE": -1.86, "PBEsol": -1.65}, {"member": "bare Ru(0001)", "note": "1s of C in C3H7Cl2Si, bonded to 2 H, C and Si; counted from free Si(nPr)Cl3's C bonded to 2 H, C and Si; its sort is unchecked against measurements", "r²SCAN": -1.6, "RPBE": -1.66, "PBEsol": -1.5}, {"member": "Ru(0001), with a quarter layer of O in hcp hollows (2×2)", "note": "1s of C in C3H7ClSi, bonded to 2 H, C and Si; counted from free Si(nPr)Cl3's C bonded to 2 H, C and Si; its sort is unchecked against measurements", "r²SCAN": -1.76, "RPBE": -1.78, "PBEsol": -1.61}, {"member": "bare Mo(110)", "note": "1s of C in C3H7Si, bonded to 2 H, C and Si; counted from free Si(nPr)Cl3's C bonded to 2 H, C and Si; its sort is unchecked against measurements", "r²SCAN": -2.16, "RPBE": -2.21, "PBEsol": -2.01}, {"member": "Mo(110), with half a layer of O in threefold hollows (2×1)", "note": "1s of C in C3H7Cl2Si, bonded to 2 H, C and Si; counted from free Si(nPr)Cl3's C bonded to 2 H, C and Si; its sort is unchecked against measurements", "r²SCAN": -1.04, "RPBE": -1.1, "PBEsol": -1.01}, {"member": "bare W(110)", "note": "1s of C in C3H7Si, bonded to 2 H, C and Si; counted from free Si(nPr)Cl3's C bonded to 2 H, C and Si; its sort is unchecked against measurements", "r²SCAN": -1.71, "RPBE": -1.82, "PBEsol": -1.69}, {"member": "bare TiN(100)", "note": "1s of C in C3H7Cl2Si, bonded to 2 H, C and Si; counted from free Si(nPr)Cl3's C bonded to 2 H, C and Si; its own record has a doubt; its sort is unchecked against measurements. With a hole in every cell the work function is under 2 eV, so the species probably draws too many electrons.", "r²SCAN": -3.33, "RPBE": -3.39, "PBEsol": -3.26}, {"member": "hydroxylated monoclinic HfO₂(-111), with 2.3 terminal OH and 2.3 bridging OH per nm²", "note": "1s of C in C3H7Cl2Si, bonded to 2 H, C and Si; counted from free Si(nPr)Cl3's C bonded to 2 H, C and Si; its sort is unchecked against measurements", "r²SCAN": -1.34, "HSE06": -1.33, "PBEsol": -1.33}], "agreement": {"margin": 0.1, "all methods": {"on_each_member's_sign": {"agree": 9, "disagree": 0}, "on_each_pair's_order": {"agree": 33, "disagree": 0, "too_close_to_tell": 3}}, "PBEsol against r²SCAN": {"on_each_member's_sign": {"agree": 9, "disagree": 0}, "on_each_pair's_order": {"agree": 33, "disagree": 0, "too_close_to_tell": 3}, "mean_difference": 0.0722, "mean_absolute_difference_as_percent_of_the_mean_size": 3.9, "mean_absolute_difference_in_changes_between_members_as_percent_of_their_mean_size": 9.2}, "RPBE against r²SCAN": {"on_each_member's_sign": {"agree": 8, "disagree": 0}, "on_each_pair's_order": {"agree": 25, "disagree": 0, "too_close_to_tell": 3}, "mean_difference": -0.0775, "mean_absolute_difference_as_percent_of_the_mean_size": 4.1, "mean_absolute_difference_in_changes_between_members_as_percent_of_their_mean_size": 6.8}}}, {"quantity": "shift from free Si(nPr)Cl3's C bonded to 2 H and 2 C, in eV", "methods_and_checks": ["Plane-wave PAW DFT in VASP 6.6.1, as the difference of total energies with and without a core hole, corrected on a surface for the hole's periodic images. Each functional takes the same structure, which r²SCAN+rVV10 in our DFT code relaxed, mostly from a learned potential's proposal. Each element's binding energies are tied to one measured line, so the functionals' agreement on their size shows little, and it's their changes between members that test them. The runs have a frozen core, and on our test molecules r²SCAN's 2p shifts of Al, Si, P and S were on average 6 to 7% larger than all-electron PySCF's, by up to 0.6 eV, and some metals' were off by as large a share or more. A small shift whose initial- and final-state parts nearly cancel can be off by a larger one. A member with unlike atoms of an element gives the sort that its note names. Unless the quantity names an element, that atom can be of another element from one member to the next, as the one that binds comes first. Outside metals each face has its own zero, its vacuum level, so a change of binding energy between faces includes that of their potentials, and spectra wouldn't show it as it stands. Members can differ in their site and coverage, and their own records have the known errors."], "members": [{"member": "bare Cu(111)", "note": "1s of C in C3H7Cl2Si, bonded to 2 H and 2 C; counted from free Si(nPr)Cl3's C bonded to 2 H and 2 C; its sort is unchecked against measurements", "r²SCAN": -1.85, "RPBE": -1.97, "PBEsol": -1.83}, {"member": "bare Co(0001)", "note": "1s of C in C3H7ClSi, bonded to 2 H and 2 C; counted from free Si(nPr)Cl3's C bonded to 2 H and 2 C; its own record has a doubt; its sort is unchecked against measurements. With a hole in every cell the work function is under 2 eV, so the species probably draws too many electrons.", "r²SCAN": -1.27, "RPBE": -1.34, "PBEsol": -1.16}, {"member": "bare Ru(0001)", "note": "1s of C in C3H7Cl2Si, bonded to 2 H and 2 C; counted from free Si(nPr)Cl3's C bonded to 2 H and 2 C; its sort is unchecked against measurements", "r²SCAN": -1.46, "RPBE": -1.52, "PBEsol": -1.39}, {"member": "Ru(0001), with a quarter layer of O in hcp hollows (2×2)", "note": "1s of C in C3H7ClSi, bonded to 2 H and 2 C; counted from free Si(nPr)Cl3's C bonded to 2 H and 2 C; its sort is unchecked against measurements", "r²SCAN": -1.47, "RPBE": -1.48, "PBEsol": -1.31}, {"member": "bare Mo(110)", "note": "1s of C in C3H7Si, bonded to 2 H and 2 C; counted from free Si(nPr)Cl3's C bonded to 2 H and 2 C; its own record has a doubt; its sort is unchecked against measurements", "r²SCAN": -1.69, "RPBE": -1.74, "PBEsol": -1.58}, {"member": "Mo(110), with half a layer of O in threefold hollows (2×1)", "note": "1s of C in C3H7Cl2Si, bonded to 2 H and 2 C; counted from free Si(nPr)Cl3's C bonded to 2 H and 2 C; its sort is unchecked against measurements", "r²SCAN": -1.29, "RPBE": -1.36, "PBEsol": -1.29}, {"member": "bare W(110)", "note": "1s of C in C3H7Si, bonded to 2 H and 2 C; counted from free Si(nPr)Cl3's C bonded to 2 H and 2 C; its own record has a doubt; its sort is unchecked against measurements", "r²SCAN": -1.28, "RPBE": -1.37, "PBEsol": -1.28}, {"member": "bare TiN(100)", "note": "1s of C in C3H7Cl2Si, bonded to 2 H and 2 C; counted from free Si(nPr)Cl3's C bonded to 2 H and 2 C; its own record has a doubt; its sort is unchecked against measurements. With a hole in every cell the work function is under 2 eV, so the species probably draws too many electrons.", "r²SCAN": -2.56, "RPBE": -2.58, "PBEsol": -2.5}, {"member": "hydroxylated monoclinic HfO₂(-111), with 2.3 terminal OH and 2.3 bridging OH per nm²", "note": "1s of C in C3H7Cl2Si, bonded to 2 H and 2 C; counted from free Si(nPr)Cl3's C bonded to 2 H and 2 C; its sort is unchecked against measurements", "r²SCAN": -1.49, "HSE06": -1.48, "PBEsol": -1.49}], "agreement": {"margin": 0.1, "all methods": {"on_each_member's_sign": {"agree": 9, "disagree": 0}, "on_each_pair's_order": {"agree": 26, "disagree": 0, "too_close_to_tell": 10}}, "PBEsol against r²SCAN": {"on_each_member's_sign": {"agree": 9, "disagree": 0}, "on_each_pair's_order": {"agree": 26, "disagree": 0, "too_close_to_tell": 10}, "mean_difference": 0.0589, "mean_absolute_difference_as_percent_of_the_mean_size": 3.7, "mean_absolute_difference_in_changes_between_members_as_percent_of_their_mean_size": 16.1}, "RPBE against r²SCAN": {"on_each_member's_sign": {"agree": 8, "disagree": 0}, "on_each_pair's_order": {"agree": 24, "disagree": 0, "too_close_to_tell": 4}, "mean_difference": -0.0613, "mean_absolute_difference_as_percent_of_the_mean_size": 3.8, "mean_absolute_difference_in_changes_between_members_as_percent_of_their_mean_size": 9.1}}}, {"quantity": "shift from free Si(nPr)Cl3's C bonded to 3 H and C, in eV", "methods_and_checks": ["Plane-wave PAW DFT in VASP 6.6.1, as the difference of total energies with and without a core hole, corrected on a surface for the hole's periodic images. Each functional takes the same structure, which r²SCAN+rVV10 in our DFT code relaxed, mostly from a learned potential's proposal. Each element's binding energies are tied to one measured line, so the functionals' agreement on their size shows little, and it's their changes between members that test them. The runs have a frozen core, and on our test molecules r²SCAN's 2p shifts of Al, Si, P and S were on average 6 to 7% larger than all-electron PySCF's, by up to 0.6 eV, and some metals' were off by as large a share or more. A small shift whose initial- and final-state parts nearly cancel can be off by a larger one. A member with unlike atoms of an element gives the sort that its note names. Unless the quantity names an element, that atom can be of another element from one member to the next, as the one that binds comes first. Outside metals each face has its own zero, its vacuum level, so a change of binding energy between faces includes that of their potentials, and spectra wouldn't show it as it stands. Members can differ in their site and coverage, and their own records have the known errors."], "members": [{"member": "bare Cu(111)", "note": "1s of C in C3H7Cl2Si, bonded to 3 H and C; counted from free Si(nPr)Cl3's C bonded to 3 H and C; its own record has a doubt; its sort is unchecked against measurements. With a hole in every cell the work function is under 2 eV, so the species probably draws too many electrons.", "r²SCAN": -1.45, "RPBE": -1.56, "PBEsol": -1.43}, {"member": "bare Co(0001)", "note": "1s of C in C3H7ClSi, bonded to 3 H and C; counted from free Si(nPr)Cl3's C bonded to 3 H and C; its own record has a doubt; its sort is unchecked against measurements. With a hole in every cell the work function is under 2 eV, so the species probably draws too many electrons.", "r²SCAN": -0.49, "RPBE": -0.68, "PBEsol": -0.46}, {"member": "bare Ru(0001)", "note": "1s of C in C3H7Cl2Si, bonded to 3 H and C; counted from free Si(nPr)Cl3's C bonded to 3 H and C; its own record has a doubt; its sort is unchecked against measurements. With a hole in every cell the work function is under 2 eV, so the species probably draws too many electrons.", "r²SCAN": -0.92, "RPBE": -0.87, "PBEsol": -0.81}, {"member": "Ru(0001), with a quarter layer of O in hcp hollows (2×2)", "note": "1s of C in C3H7ClSi, bonded to 3 H and C; counted from free Si(nPr)Cl3's C bonded to 3 H and C; its own record has a doubt; its sort is unchecked against measurements. With a hole in every cell the work function is under 2 eV, so the species probably draws too many electrons.", "r²SCAN": -0.99, "RPBE": -0.88, "PBEsol": -0.77}, {"member": "bare Mo(110)", "note": "1s of C in C3H7Si, bonded to 3 H and C; counted from free Si(nPr)Cl3's C bonded to 3 H and C; its own record has a doubt; its sort is unchecked against measurements. With a hole in every cell the work function is under 2 eV, so the species probably draws too many electrons.", "r²SCAN": -0.97, "RPBE": -1.04, "PBEsol": -0.87}, {"member": "Mo(110), with half a layer of O in threefold hollows (2×1)", "note": "1s of C in C3H7Cl2Si, bonded to 3 H and C; counted from free Si(nPr)Cl3's C bonded to 3 H and C; its sort is unchecked against measurements", "r²SCAN": -1.17, "RPBE": -1.23, "PBEsol": -1.17}, {"member": "bare W(110)", "note": "1s of C in C3H7Si, bonded to 3 H and C; counted from free Si(nPr)Cl3's C bonded to 3 H and C; its own record has a doubt; its sort is unchecked against measurements", "r²SCAN": -1.35, "RPBE": -1.47, "PBEsol": -1.39}, {"member": "bare TiN(100)", "note": "1s of C in C3H7Cl2Si, bonded to 3 H and C; counted from free Si(nPr)Cl3's C bonded to 3 H and C; its sort is unchecked against measurements", "r²SCAN": -2.7, "RPBE": -2.79, "PBEsol": -2.71}, {"member": "hydroxylated monoclinic HfO₂(-111), with 2.3 terminal OH and 2.3 bridging OH per nm²", "note": "1s of C in C3H7Cl2Si, bonded to 3 H and C; counted from free Si(nPr)Cl3's C bonded to 3 H and C; its sort is unchecked against measurements", "r²SCAN": -1.3, "HSE06": -1.3, "PBEsol": -1.3}], "agreement": {"margin": 0.1, "all methods": {"on_each_member's_sign": {"agree": 9, "disagree": 0}, "on_each_pair's_order": {"agree": 31, "disagree": 0, "too_close_to_tell": 5}}, "PBEsol against r²SCAN": {"on_each_member's_sign": {"agree": 9, "disagree": 0}, "on_each_pair's_order": {"agree": 31, "disagree": 0, "too_close_to_tell": 5}, "mean_difference": 0.0478, "mean_absolute_difference_as_percent_of_the_mean_size": 4.7, "mean_absolute_difference_in_changes_between_members_as_percent_of_their_mean_size": 14.2}, "RPBE against r²SCAN": {"on_each_member's_sign": {"agree": 8, "disagree": 0}, "on_each_pair's_order": {"agree": 24, "disagree": 0, "too_close_to_tell": 4}, "mean_difference": -0.06, "mean_absolute_difference_as_percent_of_the_mean_size": 8.0, "mean_absolute_difference_in_changes_between_members_as_percent_of_their_mean_size": 16.0}}}, {"quantity": "shift from the substrate's own line, of a surface atom that the species has changed, in eV", "methods_and_checks": ["Plane-wave PAW DFT in VASP 6.6.1, as the difference of total energies with and without a core hole, corrected on a surface for the hole's periodic images. Each functional takes the same structure, which r²SCAN+rVV10 in our DFT code relaxed, mostly from a learned potential's proposal. Each element's binding energies are tied to one measured line, so the functionals' agreement on their size shows little, and it's their changes between members that test them. The runs have a frozen core, and on our test molecules r²SCAN's 2p shifts of Al, Si, P and S were on average 6 to 7% larger than all-electron PySCF's, by up to 0.6 eV, and some metals' were off by as large a share or more. A small shift whose initial- and final-state parts nearly cancel can be off by a larger one. A member with unlike atoms of an element gives the sort that its note names. Unless the quantity names an element, that atom can be of another element from one member to the next, as the one that binds comes first. Outside metals each face has its own zero, its vacuum level, so a change of binding energy between faces includes that of their potentials, and spectra wouldn't show it as it stands. Members can differ in their site and coverage, and their own records have the known errors."], "members": [{"member": "bare Cu(111)", "note": "2p3/2 of surface Cu bonded to 9 Cu, and to Si of the species; the mean of 1 at -0.18 and 1 at 0.42 in r²SCAN; its sort is unchecked against measurements", "r²SCAN": 0.12, "RPBE": 0.11, "PBEsol": 0.1}, {"member": "bare Co(0001)", "note": "2p3/2 of surface Co bonded to 9 Co, and to Si of the species; its own record has a doubt; its sort is unchecked against measurements", "r²SCAN": 0.03, "RPBE": 0.04, "PBEsol": 0.01}, {"member": "bare Ru(0001)", "note": "3d5/2 of surface Ru bonded to 9 Ru, and to Si of the species; its sort is unchecked against measurements", "r²SCAN": -0.37, "RPBE": -0.36, "PBEsol": -0.38}, {"member": "Ru(0001), with a quarter layer of O in hcp hollows (2×2)", "note": "3d5/2 of surface Ru bonded to 9 Ru, and to Si of the species; its sort is unchecked against measurements", "r²SCAN": -0.32, "RPBE": -0.31, "PBEsol": -0.33}, {"member": "bare Mo(110)", "note": "3d5/2 of surface Mo bonded to 10 Mo, and to Cl of the species; its sort is unchecked against measurements", "r²SCAN": -0.17, "RPBE": -0.18, "PBEsol": -0.17}, {"member": "Mo(110), with half a layer of O in threefold hollows (2×1)", "note": "3d5/2 of surface Mo bonded to O and 10 Mo, and to Cl of the species; its sort is unchecked against measurements", "r²SCAN": 0.21, "RPBE": 0.16, "PBEsol": 0.16}, {"member": "bare W(110)", "note": "4f7/2 of surface W bonded to 10 W, and to Si of the species; its sort is unchecked against measurements", "r²SCAN": -0.17, "RPBE": -0.17, "PBEsol": -0.17}, {"member": "bare TiN(100)", "note": "2p3/2 of surface Ti bonded to 5 N, and to Cl of the species; its sort is unchecked against measurements", "r²SCAN": 0.23, "RPBE": 0.2, "PBEsol": 0.19}, {"member": "hydroxylated monoclinic HfO₂(-111), with 2.3 terminal OH and 2.3 bridging OH per nm²", "note": "4f7/2 of surface Hf bonded to 6 O, and to Cl of the species; its sort is unchecked against measurements", "r²SCAN": 0.09, "HSE06": 0.09, "PBEsol": 0.08}], "agreement": {"margin": 0.1, "all methods": {"on_each_member's_sign": {"agree": 6, "disagree": 0, "too_close_to_tell": 3}, "on_each_pair's_order": {"agree": 27, "disagree": 0, "too_close_to_tell": 9}}, "PBEsol against r²SCAN": {"on_each_member's_sign": {"agree": 6, "disagree": 0, "too_close_to_tell": 3}, "on_each_pair's_order": {"agree": 27, "disagree": 0, "too_close_to_tell": 9}, "mean_difference": -0.0178, "mean_absolute_difference_as_percent_of_the_mean_size": 9.4, "mean_absolute_difference_in_changes_between_members_as_percent_of_their_mean_size": 7.2}, "RPBE against r²SCAN": {"on_each_member's_sign": {"agree": 7, "disagree": 0, "too_close_to_tell": 1}, "on_each_pair's_order": {"agree": 22, "disagree": 0, "too_close_to_tell": 6}, "mean_difference": -0.00875, "mean_absolute_difference_as_percent_of_the_mean_size": 8.0, "mean_absolute_difference_in_changes_between_members_as_percent_of_their_mean_size": 8.7}}}]}